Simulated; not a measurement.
{"formula": "SrLaS2F", "space_group": "P4/nmm", "property": "refractive index and optical absorption", "method": {"name": "r²SCAN by independent particles, moved to HSE06's gap, without excitons, local fields, phonons or spin–orbit coupling", "program": "dft", "known_error": "In our tests on 54 crystals with direct gaps over 1.2 eV, it missed the refractive index measured below the gap by 3% on average, while Abbe numbers were about a quarter too high, and absorption near the edge was often only half the measured."}, "notes": ["r²SCAN misplaces the f levels of La, so the transitions from or to them are unreliable.", "The onsets share the error of HSE06's gap. In our tests on 150 semiconductors to which it gave 1 to 4 eV, HSE06 missed the measured gap by 0.3 eV on average, and was up to about 1 eV too narrow in ionic ones."], "caution": "Some of these results are doubtful; see the notes after them.", "structure": {"origin_choice": 2, "cell": {"a": 4.125, "c": 14.277}, "sites": [["Sr", "2c", 0.25, 0.25, 0.0972], ["La", "2c", 0.25, 0.25, 0.6278], ["S", "2c", 0.25, 0.25, 0.4072], ["S", "2c", 0.25, 0.25, 0.8104], ["F", "2a", 0.75, 0.25, 0]], "relaxed_in": "r²SCAN", "starting_structure": "a calculated one from the Alexandria database"}, "values": {"refractive_index_at_long_wavelengths": 2.18, "electronic_permittivity": 4.75, "refractive_index_at_589_nm": 2.27, "refractive_index_at_589_nm_by_polarisation": {"across c": 2.22, "along c": 2.36}, "birefringence_at_long_wavelengths": 0.094, "birefringence_at_589_nm": 0.131, "abbe_number": null, "onset_of_direct_absorption_at_1_per_μm_eV": 2.87, "onset_above_band_gap_eV": 1.74, "onset_of_direct_absorption_at_10_per_μm_eV": 3.54, "direct_absorption_at_589_nm_per_μm": 0.45, "efficiency_of_an_ideal_solar_cell_0.5_μm_thick_by_direct_absorption_percent": 12.5}, "ground_state": {"method": "r²SCAN", "program": "dft", "energy_above_hull_meV_per_atom": 122, "magnetic_order": "none"}, "notes_on_the_results": {"notes": ["Every transition is moved up by 0.43 eV, which makes the least direct gap 1.13 eV, as in HSE06. That is also its band gap.", "The transition across r²SCAN's least direct gap, at Z, is weak: its Kane energy 2|p|²/m is 0.10 eV, as a mean over polarisations (0.15 across c and 0.00 along c). That is summed over the 2 transitions within about 0.03 eV of the lowest. The first transition at that point whose mean Kane energy is 1 eV or more lies 1.91 eV higher.", "Direct absorption that is under 1 per μm, but can still matter in a thick piece, begins at the least direct gap of 1.13 eV.", "Some polarisation reaches 1 per μm at 2.86 eV, and at 3.52 eV all of them do, a spread of 0.66 eV. By axis, it is first reached at 2.86 eV across c and 3.52 eV along c. In between, the strongest absorption falls back to 1.4 per μm, at 2.98 eV.", "Up to 8 eV, the mean ε₂, smoothed by 0.1 eV, has peaks of 7.5 at 5.2 eV and 6.1 at 6.6 eV.", "Light of 589 nm lies above the direct gap, so the index there is the real part of a complex one, which we haven't tested and which can change fast with the wavelength. The mean index rises by 0.1002 from 656 to 486 nm, for an Abbe number of 12.7, which doesn't count, since the crystal absorbs at or near those wavelengths.", "Sunlight (AM1.5G) offers 43.4 mA/cm² above the band gap of 1.13 eV, of which a film 500 nm thick on a mirror, with no reflection at its front, absorbs 16.7. With only the radiative loss of a perfect absorber with that gap, a film's efficiency would be 12.5%.", "The remaining notes are on the crystal's structure and ground state.", "At its size, the gap in r²SCAN is typically 20 to 40% too narrow, by our tests, and can be under half the real one."]}, "run_times": {"this_property": ["HSE06 single point with band energies (10 atoms, 98 k-points, bands at 4 k-points): 23 s on 16 vCPUs (AMD EPYC).", "r²SCAN single point with independent-particle optics (10 atoms, 144 k-points, 119 bands, k·p interpolation between the k-points): 53 s on 4 vCPUs (AMD EPYC).", "r²SCAN single point with independent-particle optics (10 atoms, 144 k-points, 1 k-point for the optics, 50 empty bands): 18 s on 4 vCPUs (AMD EPYC).", "Together these used 11 vCPU-minutes."]}}